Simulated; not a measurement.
{"material": "WRh₃ on 4H-SiC(000-1)", "family": "contacts to silicon carbide", "design": {"semiconductor": "4H-SiC", "face": "(000-1)", "contact": "WRh3"}, "name": "WRh₃ on 4H-SiC(000-1)", "semiconductor": "4H-SiC", "semiconductor_face": "(000-1)", "contact": "WRh3", "contact_structure": "relaxed from COD 1523678", "contact_space_group": "P6_3/mmc", "spin": "none, so any magnetic order is left out", "terminating_element": null, "segregated_element": null, "method": "Periodic cells of alternating semiconductor and contact, each with two interfaces and its own orientation of the contact, which takes the strain. The learned potential PET-MAD chose each cell's endings and arrangement. Our DFT code then relaxed all but the semiconductor's middle in r²SCAN (PAW, 480 eV). A barrier joins r²SCAN's Fermi level to the bulk's HSE06 band edges through the electrostatic potential in that middle, with spin–orbit coupling in the valence edge. It is the named face's, and the interface energy is the mean of that face's and the opposite one's. The interface energy is against the bulk semiconductor and the strained contact, whose strain energy is the learned potential's, at the chemical potentials given, which are in the middle of any range that is left free, and against the pure element for any added atoms. That with no reservoir has each cell at the potentials that favour it least, of those that the two crystals allow. A relaxation has settled once its forces are under 0.12 eV/Å and the next step promises under 0.03 eV, or once they are under 0.35 eV/Å and two steps have gained under 0.03 eV.", "check_against_measurements": {"summary": "This method failed its comparison with measurements on such contacts. Against 8 published barriers of cleanly laid or reacted contacts on bare 6H-SiC, it was 0.39 eV off (root mean square), and 0.18 eV too high on average. Seven more, on oxygen-covered 3C-SiC, were 0.71 eV too low. Over all 15, the difference between two contacts was 0.51 eV off, which is worse than the 0.41 eV of predicting none, and had the right sign in only 12 of 23 pairs that differ by 0.2 eV or more. Most compounds, and interface energies, are unchecked. The calculated gaps are 0.11 to 0.14 eV under the measured ones in Hara's thesis (Kyoto University). So these values are this method's, and aren't known to be a real contact's.", "properties": {}}, "notes": ["on this polar face the barrier is rough, as the potential's slope in the semiconductor's middle is followed in a straight line to the face", "every interface is clean and at 0 K; the search lets the outer 3 to 4 Å of each crystal mix, which for a reactive metal can take up most or all of the contact, as that may be only 11 Å thick", "the search is short and can miss the lowest arrangement, and the barriers have no image lowering or band bending", "the k-mesh is shifted to leave out the zone's centre, so states at a band's very edge aren't sampled; a negative barrier means that the Fermi level lies in the band, and its size is rough", "VASP supplied the band edges' small steps from the k-mesh to the true extrema, and the spin–orbit shift", "the search could add or remove outer atoms, so the element that meets the contact needn't be the one that usually ends this face"], "caution": "Some of these results are doubtful; see the notes after them.", "electron_barrier_eV": 2.25, "hole_barrier_eV": 0.89, "hse06_band_gap_eV": 3.14, "interface_energy_J_per_m2": 0.24, "interface_energy_with_no_reservoir_J_per_m2": 1.12, "values_are": "means over the cells", "cells_without_a_result": 0, "barrier_standard_error_eV": 0.27, "barrier_standard_error_is": "from the 0.27 eV by which such a contact's cells usually scatter", "chemical_potentials_against_the_elements_eV": {"Si": -0.36, "C": -0.36, "W": -0.56, "Rh": -0.19}, "cells": [{"contact_face": "(0001)", "contact_strains_percent": [-2.5, -2.5], "area_angstrom2": 24.6, "formula": "C24Rh19Si28W4", "electron_barrier_eV": 2.25, "hole_barrier_eV": 0.89, "interface_energy_J_per_m2": 0.24, "rough_electron_barrier_at_the_opposite_face_eV": 1.82, "k_mesh": [6, 6, 1], "largest_force_eV_per_angstrom": 0.096, "relaxation_settled": true, "thickest_mixed_layer_angstrom": 2.1, "contact_atoms": 23, "contact_atoms_over_3.6_angstrom_from_the_semiconductors": 9, "structure_from_the_learned_potential": {"lattice_angstrom": [[4.614, 2.664, 0.0], [-4.614, 2.664, 0.0], [0.176, -1.927, 35.58]], "species": ["W", "Rh", "Rh", "Rh", "Si", "Rh", "Rh", "Rh", "Si", "Si", "Si", "C", "C", "C", "Si", "Si", "Si", "C", "C", "C", "Si", "Si", "Si", "C", "C", "C", "Si", "Si", "Si", "C", "C", "C", "Si", "Si", "Si", "C", "C", "C", "Si", "Si", "Si", "C", "C", "C", "Si", "Si", "Si", "C", "C", "C", "Si", "Si", "Si", "C", "C", "C", "Si", "Si", "Rh", "Rh", "Rh", "Rh", "Si", "Rh", "Rh", "Rh", "W", "Rh", "Rh", "Rh", "W", "Rh", "Rh", "Rh", "W"], "cartesian_positions_angstrom": [[0.005, 1.783, -15.008], [2.406, 3.15, -15.018], [-0.015, 4.348, -15.019], [-2.381, 3.181, -15.015], [-3.069, 1.785, -12.974], [-0.506, 0.296, -12.727], [1.549, 2.085, -12.727], [-1.026, 2.969, -12.724], [-0.009, 0.021, -10.424], [1.53, 2.65, -10.422], [-1.516, 2.668, -10.422], [0.012, 3.567, -9.763], [-3.07, 3.54, -9.763], [3.062, 3.559, -9.763], [0.002, 3.558, -7.876], [-3.074, 3.551, -7.876], [3.072, 3.556, -7.876], [-0.0, 1.779, -7.252], [-1.539, 4.443, -7.248], [1.537, 4.443, -7.243], [0.0, 1.778, -5.358], [1.538, 4.442, -5.354], [-1.538, 4.442, -5.357], [1.538, 0.89, -4.719], [-1.538, 0.89, -4.719], [-0.001, 3.553, -4.719], [1.538, 0.888, -2.832], [-1.538, 0.888, -2.832], [0.0, 3.552, -2.832], [-1.538, 2.664, -2.209], [0.0, 0.0, -2.209], [1.538, 2.664, -2.209], [-1.538, 2.664, -0.315], [0.0, 0.0, -0.315], [1.538, 2.664, -0.315], [1.538, 0.888, 0.315], [-1.538, 0.888, 0.315], [0.0, 3.552, 0.315], [1.538, 0.888, 2.203], [-1.538, 0.888, 2.203], [0.0, 3.552, 2.203], [0.0, 1.776, 2.826], [1.538, 4.44, 2.826], [-1.538, 4.44, 2.826], [0.001, 1.775, 4.728], [1.534, 4.44, 4.726], [-1.537, 4.439, 4.728], [1.543, 0.888, 5.358], [-1.545, 0.892, 5.339], [-0.001, 3.545, 5.361], [-1.512, 0.873, 7.235], [-3.095, 3.531, 7.269], [-0.0, 3.571, 7.274], [-4.616, 2.661, 7.822], [1.54, 2.66, 7.858], [-1.539, 2.659, 7.878], [1.816, 2.594, 9.707], [-1.369, 2.482, 9.749], [-0.409, 0.261, 9.895], [0.182, 2.738, 11.457], [-2.276, 3.845, 11.474], [-2.058, 1.222, 11.746], [0.251, 5.152, 12.058], [0.93, 1.211, 13.878], [3.24, 2.472, 13.903], [0.968, 3.827, 13.931], [-1.35, 2.531, 13.95], [2.496, 3.848, 16.13], [0.185, 2.517, 16.135], [-2.13, 3.851, 16.13], [0.183, 5.185, 16.13], [0.944, 3.839, 18.351], [0.966, 1.187, 18.352], [3.252, 2.535, 18.352], [-1.357, 2.523, 18.334]]}, "structure_relaxed_in_r2scan": {"lattice_angstrom": [[4.614, 2.664, 0.0], [-4.614, 2.664, 0.0], [0.2, -1.935, 35.512]], "species": ["W", "Rh", "Rh", "Rh", "Si", "Rh", "Rh", "Rh", "Si", "Si", "Si", "C", "C", "C", "Si", "Si", "Si", "C", "C", "C", "Si", "Si", "Si", "C", "C", "C", "Si", "Si", "Si", "C", "C", "C", "Si", "Si", "Si", "C", "C", "C", "Si", "Si", "Si", "C", "C", "C", "Si", "Si", "Si", "C", "C", "C", "Si", "Si", "Si", "C", "C", "C", "Si", "Si", "Rh", "Rh", "Rh", "Rh", "Si", "Rh", "Rh", "Rh", "W", "Rh", "Rh", "Rh", "W", "Rh", "Rh", "Rh", "W"], "cartesian_positions_angstrom": [[-0.001, 1.806, -14.942], [2.403, 3.18, -15.015], [-0.025, 4.374, -15.001], [-2.385, 3.215, -15.012], [-3.086, 1.813, -12.95], [-0.525, 0.324, -12.714], [1.536, 2.109, -12.736], [-1.038, 2.992, -12.726], [-0.006, 0.017, -10.409], [1.519, 2.646, -10.417], [-1.518, 2.661, -10.415], [0.009, 3.567, -9.763], [-3.068, 3.534, -9.766], [3.054, 3.551, -9.772], [0.002, 3.552, -7.872], [-3.07, 3.543, -7.873], [3.072, 3.546, -7.875], [0.002, 1.771, -7.257], [-1.537, 4.437, -7.251], [1.539, 4.435, -7.246], [-0.001, 1.773, -5.356], [1.538, 4.438, -5.353], [-1.538, 4.437, -5.356], [1.537, 0.886, -4.723], [-1.539, 0.885, -4.723], [0.0, 3.549, -4.723], [1.538, 0.888, -2.832], [-1.538, 0.888, -2.832], [0.0, 3.552, -2.832], [-1.538, 2.664, -2.209], [0.0, 0.0, -2.209], [1.538, 2.664, -2.209], [-1.538, 2.664, -0.315], [0.0, 0.0, -0.315], [1.538, 2.664, -0.315], [1.538, 0.888, 0.315], [-1.538, 0.888, 0.315], [0.0, 3.552, 0.315], [1.538, 0.888, 2.203], [-1.538, 0.888, 2.203], [0.0, 3.552, 2.203], [0.0, 1.776, 2.826], [1.538, 4.44, 2.826], [-1.538, 4.44, 2.826], [-0.001, 1.773, 4.723], [1.532, 4.44, 4.723], [-1.537, 4.438, 4.723], [1.542, 0.89, 5.353], [-1.546, 0.891, 5.338], [-0.003, 3.542, 5.355], [-1.52, 0.877, 7.226], [-3.099, 3.545, 7.253], [-0.009, 3.57, 7.255], [-4.617, 2.661, 7.814], [1.534, 2.673, 7.852], [-1.55, 2.661, 7.87], [1.772, 2.6, 9.687], [-1.379, 2.513, 9.731], [-0.433, 0.259, 9.887], [0.158, 2.574, 11.496], [-2.144, 3.938, 11.502], [-2.196, 1.283, 11.671], [0.244, 5.153, 12.024], [0.983, 1.216, 13.863], [3.262, 2.554, 13.879], [0.956, 3.844, 13.92], [-1.332, 2.563, 13.835], [2.506, 3.877, 16.093], [0.198, 2.53, 16.088], [-2.098, 3.878, 16.093], [0.197, 5.207, 16.094], [0.958, 3.865, 18.299], [0.978, 1.206, 18.306], [3.268, 2.558, 18.301], [-1.336, 2.547, 18.3]]}}], "notes_on_the_results": {"notes": ["in its cell the two crystals have mixed, so the interface isn't abrupt: the barrier there is that of the mixed layer found, and not of the contact's own crystal and face, and the interface energy includes the heat of that reaction, as far as this thin cell and short search let it go", "the search could add or remove atoms at the chemical potentials given, as if from a reservoir, and the interface energy includes what that gained; had the two crystals been their only source, with pure elements left over, the same cells would give 1.12 J/m², or less if those elements reacted in turn"]}, "run_times": ["structure search with the learned potential PET-MAD, 2 runs (75 to 158 atoms): 451 to 1,036 s each on 16 vCPUs (AMD EPYC).", "r²SCAN relaxation in our DFT code (75 atoms): 164 s on 16 vCPUs (Intel Xeon).", "r²SCAN single point in our DFT code (75 atoms): 171 s on 16 vCPUs (Intel Xeon)."]}